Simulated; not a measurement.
{"formula": "In2Se2S", "space_group": "I4_1md", "property": "point defect", "of": {"defect": "F on S's site"}, "method": {"name": "HSE06 supercell at one k-point, with the atoms held where r²SCAN+rVV10 left them after a search in PBEsol, and corrected for its size", "program": "VASP 6.6.1, with our DFT code for the band gap and the permittivities, and pydefect 0.10.1 for the correction", "known_error": "Twenty donors' levels were 0.13 eV from measured ones on average, but the eight deeper than 0.1 eV were 0.3 off and the worst 1.2."}, "notes": ["Charges from +1 to −1 were calculated, in a supercell of 50 atoms whose images lie 12.0 Å apart. There, at one mean-value k-point, away from Γ, VASP relaxed ten defect structures with PBEsol, and then, with r²SCAN+rVV10, the best at each charge that the defect held. A relaxation stops, often at its first step in the second functional, once it is predicted to gain under 4 meV more in the first or 8 meV in the second, and that gain is counted. One that runs out of steps may have up to 50 meV left. The size correction (after Kumagai and Oba) uses a static permittivity of 7.1 to 8.3 by axis.", "Only the nearest neighbours are listed, so longer bonds may be left out.", "The remaining notes are on the crystal's structure and ground state.", "The gap in r²SCAN+rVV10 is typically 20 to 30% too narrow, by our tests."], "caution": "Some of these results are doubtful; see the notes after them.", "values": {"host_band_gap_eV": 2.35, "stable_charges": null, "transition_levels": [{"charges": "+1/0", "above_valence_band_eV": null, "below_conduction_band_eV": null}, {"charges": "0/-1", "above_valence_band_eV": null, "below_conduction_band_eV": null}]}, "structure": {"cell": {"a": 7.421, "c": 11.952}, "sites": [["In", "8b", 0, 0.2388, 0], ["Se", "8b", 0, 0.24, 0.2171], ["S", "4a", 0, 0, 0.6297]], "relaxed_in": "r²SCAN+rVV10", "starting_structure": "a calculated one from the Alexandria database"}, "ground_state": {"method": "r²SCAN+rVV10", "program": "our DFT code", "energy_above_hull_meV_per_atom": 86, "magnetic_order": "none"}, "notes_on_the_results": {"notes": ["VASP then ran HSE06 on four of the defect's structures and on the perfect cell, with the atoms held. Those are the states that were stable in r²SCAN or might become so, and the hybrid hasn't tested any other charge. The valence-band top is the perfect cell's highest level, moved by r²SCAN's step from its k-point to the true top, and the gap of 2.4 eV is HSE06's by our DFT code.", "As the Fermi level rises through the gap, the defect's charge seems to go from +1 to 0, then −1. (+1/0) isn't settled: at a charge of 0, the study in r²SCAN, with self-interaction taken out, traps its electron, and the hybrid binds it less than that study does, and by under 0.6 eV if at all, on a structure from that study. Whatever that state's energy, the charges +1 and −1 cross 1.80 eV above the valence-band top and 0.56 eV below the conduction-band bottom, so the donor level is at least that deep. (0/−1) isn't settled: at a charge of 0, the study in r²SCAN, with self-interaction taken out, traps its electron, and the hybrid binds it less than that study does, and by under 0.6 eV if at all, on a structure from that study. The charge of −1 may not be stable at all, since the state at a charge of 0 may lie lower.", "Counting from the valence-band top, the study from r²SCAN+rVV10's energies, in the same gap, has (+1/0) at 1.39 eV; (0/−1) unsettled at 1.91 eV. That study's energy at a charge of 0 isn't plain r²SCAN's, whose self-interaction tends to spread a carrier. The trapped electron's energy is taken from its orbital, as calculated in the same structure without that carrier. Not all of that study's levels are settled.", "At a charge of +1, it has 2 In at 2.15 Å, where S had 2 In at 2.41 Å, and lies 1.0 Å off the site. At a charge of −1, it has 2 In at 2.19 to 2.46 Å, where S had 2 In at 2.41 Å, and lies 0.6 Å off the site.", "With self-interaction taken out, the study in r²SCAN traps an electron 0.97 eV from the conduction-band bottom, at a charge of 0. Methods can differ by half an eV or more on such a carrier, even on one structure.", "These further numbers aren't settled. A state at a charge of 0 isn't counted, since a carrier is bound less than in r²SCAN with its self-interaction taken out. If it is counted, then by HSE06's own states, at +1, 0 and −1, (+1/0) lies 0.58 eV below the conduction-band bottom, and (0/−1) lies 0.53 eV below the conduction-band bottom."]}, "run_times": {"this_property": ["Our DFT code, r²SCAN single point, 2 runs (10 atoms): 5 s (3×3×3 k-mesh) and 13 s (5×5×5 k-mesh) on 4 vCPUs (Intel Xeon).", "Our DFT code, r²SCAN single point with band energies, 4 runs (10 atoms): from 9 s (3×3×3 k-mesh, bands at 8 k-points) to 32 s (3×3×3 k-mesh, bands at 42 k-points) on 4 vCPUs (Intel Xeon), summing to 72 s.", "Our DFT code, HSE06 single point with band energies (10 atoms, 3×3×3 k-mesh, bands at 2 k-points): 61 s on 16 vCPUs (AMD EPYC).", "Our DFT code, r²SCAN DFPT Γ-point phonons, permittivity and Born charges with their ground state (10 atoms, 75 k-points, further k-points of its own for the field's response): 85 s on 4 vCPUs (AMD EPYC 9R45).", "pydefect, finite-size charge corrections, 15 runs: 2 to 4 s each on 4 vCPUs, summing to 36 s.", "Its runs, timed or not, include those on the perfect crystal, and the semilocal search for the defect's structures."]}}